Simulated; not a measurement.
{"series": "WOF4* → WOF3* + F* on tetragonal WSi₂(112)", "what_changes": "the layer that covers the face", "about": "These values are gathered from the members' own records, and the series may have further members that aren't given here. A pair of members is compared in the methods that have both. The methods disagree on it if two put it in opposite orders, each by more than any stated margin, and it's otherwise too close to tell if one is within that margin. Signs are counted likewise. A percentage is null where the mean size is within the margin. Agreement between methods doesn't show that they're right.", "quantities": [{"quantity": "the top above the free molecule, in eV", "methods_and_checks": ["Plane-wave PAW DFT. rev-vdW-DF2 made the structures and vibrations, from starts that learned potentials proposed, and r²SCAN+rVV10, optB88-vdW and RPBE are single points on those structures. optB88-vdW is close kin to rev-vdW-DF2, so their agreement shows little. RPBE has no dispersion, so it binds large fragments too weakly, to the slab and to each other. A star marks what is adsorbed. Energies are electronic, with no zero-point energy unless they say so. PET-MAD ran with D3 dispersion. A covered cell keeps its whole layer, and no barrier to getting through that is counted. Against 15 barriers of small molecules on Ru, Rh, Ir and NiAl, derived from measurements (three are those of functionals that match molecular beams, one of them RPBE), the mean absolute error was 0.41 eV (46% of the mean size) in rev-vdW-DF2, 0.50 (55%) in r²SCAN+rVV10, 0.35 (39%) in optB88-vdW and 0.16 (18%) in RPBE. On average rev-vdW-DF2 put the 7 from the gas 0.56 eV (77%) too low, the 5 splittings on the surface 0.29 eV (31%) too low and the 3 recombinations 0.28 eV (22%) too high. In rev-vdW-DF2, 29 differences between them of over 0.2 eV (0.87 on average) were 58% off, and 86% had the right sign. So rev-vdW-DF2 missed our pass mark (0.2 eV and 25%, with differences under 50% off and 85% right in sign). RPBE met it. Trends between faces are barely tested. No measured case had a halogen, a precursor or a large ligand, or was on Mo or a silicide. That check is of clean faces. Among spectators only two values were checked, water's binding among O on Ru and CO's barrier to burning among O on Rh (with 0.44 of a layer, against the measured 0.5), and the mean absolute error was 0.18 eV (20% of the mean size) in rev-vdW-DF2, 0.33 (37%) in r²SCAN+rVV10, 0.18 (21%) in optB88-vdW and 0.27 (30%) in RPBE. These are too few for a pass."], "members": [{"member": "none", "note": "The saddle's mode hardly changes the reacting W–F distance, so it's mainly another motion, such as a turn, a slide or an approach to the slab.", "rev-vdW-DF2": -0.53, "r²SCAN+rVV10": -0.85, "optB88-vdW": -0.63, "RPBE": 0.43}, {"member": "N(CH3)2*, 4 in the cell, or 3.2 a nm²", "note": "Its own record lists doubts.", "r²SCAN+rVV10": -0.36, "optB88-vdW": -0.45, "RPBE": 1.02}, {"member": "CH3*, 6 in the cell, or 4.8 a nm²", "note": "Its own record lists doubts. ", "rev-vdW-DF2": 0.9, "r²SCAN+rVV10": 0.98, "optB88-vdW": 0.64, "RPBE": 2.13}, {"member": "I*, 7 in the cell, or 5.6 a nm²", "note": "Its own record lists doubts. ", "rev-vdW-DF2": 0.67, "r²SCAN+rVV10": 0.5, "optB88-vdW": 0.49, "RPBE": 1.97}, {"member": "Cl*, 8 in the cell, or 6.4 a nm²", "note": "Its own record lists doubts. ", "rev-vdW-DF2": 0.25, "r²SCAN+rVV10": 0.15, "optB88-vdW": 0.06, "RPBE": 1.23}, {"member": "H*, 9 in the cell, or 7.2 a nm²", "note": "Its own record lists doubts. ", "optB88-vdW": 0.06, "RPBE": 0.97}, {"member": "O*, 15 in the cell, or 12.1 a nm²", "note": "The W–F distance is already 2.75 Å in the minimum before this saddle, which is past what counts as a bond. Its own record lists doubts. ", "rev-vdW-DF2": 0.45, "r²SCAN+rVV10": -0.71, "optB88-vdW": 0.26, "RPBE": 1.52}, {"member": "F*, 18 in the cell, or 14.5 a nm²", "note": "Its own record lists doubts. ", "rev-vdW-DF2": 1.46, "r²SCAN+rVV10": 1.33, "optB88-vdW": 1.32, "RPBE": 2.87}, {"member": "Si*, 18 in the cell, or 14.5 a nm²", "note": "Its own record lists doubts.", "rev-vdW-DF2": -0.33, "r²SCAN+rVV10": -0.46, "optB88-vdW": -0.49, "RPBE": 0.48}, {"member": "W*, 23 in the cell, or 18.5 a nm²", "note": "On the lowest proposed path DFT couldn't converge this step's saddle, so the barrier is only an estimate, which may be too high or too low. Its own record lists doubts.", "rev-vdW-DF2": -5.41, "r²SCAN+rVV10": -6.35, "optB88-vdW": -5.47, "RPBE": -4.16}]}]}